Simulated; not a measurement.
{"formula": "K2BiAuCl6", "space_group": "P1", "property": "Bader charges", "method": {"name": "r²SCAN+rVV10, with Bader's analysis of the density", "program": "our DFT code", "known_error": "In our tests on over 100 crystals, our DFT code's and VASP's mean charges of an element differed by 0.01 e in the median, and by about 0.3 e at most, in perchlorates, where our DFT code's match a calculation with all the electrons."}, "notes": ["Sites are numbered by element in the order of the structure's list, and are given only where an element's atoms differ by 0.05 e or more.", "A Bader charge is not an oxidation state: in a salt it's usually smaller, and in an alloy it also counts how the atoms share the space.", "Our own script averages the atoms' charges, and gives any maximum of the density on a bond between two like atoms of a non-metal or metalloid to those atoms.", "The values leave out spin–orbit coupling.", "The remaining notes are on the crystal's structure and ground state.", "Without spin–orbit coupling, the gap in r²SCAN+rVV10 of a compound of Pb, Bi or Po can be far wider than the real one, as it is in PbTe and Bi₂Te₃.", "With spin–orbit coupling a gap in r²SCAN+rVV10 is usually too narrow, so it needn't be nearer the real one than the gap without."], "caution": "The crystal's structure or ground state is in some doubt; see the notes after the results.", "structure": {"cell": {"a": 7.595, "b": 7.637, "c": 7.354, "alpha": 118.05, "beta": 90.86, "gamma": 121.61}, "sites": [["K", "1a", 0, 0, 0], ["K", "1a", 0.4996, 0.9452, 0.427], ["Bi", "1a", 0.7222, 0.4005, 0.1306], ["Au", "1a", 0.1686, 0.3941, 0.8195], ["Cl", "1a", 0.0575, 0.4912, 0.3591], ["Cl", "1a", 0.3549, 0.2324, 0.7996], ["Cl", "1a", 0.4737, 0.3094, 0.3589], ["Cl", "1a", 0.5666, 0.9239, 0.8578], ["Cl", "1a", 0.8551, 0.8727, 0.3387], ["Cl", "1a", 0.9437, 0.5099, 0.8321]], "relaxed_in": "r²SCAN+rVV10", "starting_structure": "a calculated one from the Alexandria database"}, "values": {"mean_charges_e": {"K": 0.87, "Bi": 1.72, "Au": 0.33, "Cl": -0.63}, "charges_of_unlike_sites_e": {"Cl1": -0.65, "Cl2": -0.55, "Cl3": -0.65, "Cl4": -0.69, "Cl5": -0.71, "Cl6": -0.54}, "mean_basin_volumes_Å3": {"K": 22.0, "Bi": 20.6, "Au": 30.5, "Cl": 33.8}}, "ground_state": {"method": "r²SCAN+rVV10", "program": "our DFT code", "energy_above_hull_meV_per_atom": 86, "magnetic_order": "none"}, "notes_on_the_results": {"notes": ["The remaining notes are on the crystal's structure and ground state.", "The crystal's relaxation moved far from the starting structure."]}, "run_times": {"this_property": ["Our DFT code, r²SCAN+rVV10 single point with Bader charges (10 atoms, 5×5×5 k-mesh): 16 s on 16 vCPUs (Intel Xeon)."]}}